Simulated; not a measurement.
{"material": "amorphous La₈₃Zr₁₇ oxide", "family": "amorphous high-κ oxides", "design": {"base": "La", "second": "Zr", "second_percent": 17, "third": null, "third_percent": 0, "fourth": null, "fourth_percent": 0, "nitrogen": 0}, "nominal_atomic_percent": {"La": 32.11, "O": 61.32, "Zr": 6.58}, "method": "The learned potential PET-MAD-S 1.6 cooled 6 melts of about 100 atoms (starting temperature 3400 to 4200 K) at 75 to 92 K/ps, with its pressure corrected to DFT's, to 45% of their starting temperature, and then to 300 K in a few ps. r²SCAN+rVV10 then relaxed each glass's atoms and volume at 0 K. Springs kept the hot anions from pairing. So fast a quench leaves more disorder than a real glass has, and the composition may really crystallise or unmix. VASP then calculated the cells in r²SCAN+rVV10 at one k-point, without spin. A learned potential proposes how the ions follow a strain or a field, and directions in which it slides are pinned. That can leave one cell's modulus a fifth too high. The moduli are Voigt's averages, an upper bound. Neighbours are counted within 1.32 times the cation's usual distance to its three nearest anions, and their means are over the cations. The mean bond length averages each kind of bond's median. The formation energy is from the elements' crystals and molecules, with no correction. The electrons' responses are plain r²SCAN's. The spectrum is of independent electrons on a finer mesh, with the empty bands raised by HSE06's shift. Tauc's line is fitted where α is 30,000 to 200,000 per cm, and no gap is given where it ends well below the cells' lowest transitions. The index is at 633 nm, from ε∞ in a finite field, with that spectrum's dispersion.", "check_against_measurements": {"summary": "Against measurements on dense films and bulk glasses of oxides and oxynitrides, this method's mean error, and its root-mean-square error in a change, were: density 1% low and 5% (45 cases); Young's modulus 18% low and 21% (29 cases); index 1% high and 3% (34 cases); dielectric constant κ 3% low and 37% (76 cases); Tauc gap 13% low and 23% (31 cases, and 1 with no value). Over amorphous materials of all sorts, they were 1% high and 2% for 50 bond lengths, and 1% high and 13% for 53 coordination numbers. No formation energy or thermal conductivity was compared.", "properties": {"density": {"bar": "met", "least_change_taken_as_resolved": "12%"}, "Young's modulus": {"bar": "missed, with an error in a change of 21% (23% among films), against a bar of 11% and 64% for predicting no change", "least_change_taken_as_resolved": "26%"}, "refractive index": {"bar": "missed, with an error in a change of 4.1% among films, against a bar of 3.5% and 19% for predicting no change", "least_change_taken_as_resolved": "7%"}, "dielectric constant κ": {"bar": "missed, with an error in a change of 37% (45% among films), against a bar of 15% and 90% for predicting no change", "least_change_taken_as_resolved": "57%"}, "Tauc gap": {"bar": "missed, with an error in a change of 23%, against a bar of 9% and 39% for predicting no change", "least_change_taken_as_resolved": "26%"}, "mean bond length": {"bar": "missed, with an error in a change of 2.7% among films, against a bar of 2% and 22% for predicting no change", "least_change_taken_as_resolved": "4%"}, "mean coordination number": {"bar": "missed, with an error in a change of 13% (15% among films), against a bar of 10% and 69% for predicting no change", "least_change_taken_as_resolved": "17%"}}}, "known_limit": "In the comparison with measurements, five of nine films with much La or Zr had a calculated κ of 1.6 to 1.8 times the measured one, though two of LaLuO₃ had a third too little. So a rise in κ that comes from adding either may not be real.", "density_g_per_cm3": {"mean": 6.201, "standard_error": 0.058, "cells": 6}, "youngs_modulus_gpa": {"mean": 89.735, "standard_error": 2.69, "cells": 6}, "refractive_index": {"mean": 2.107, "standard_error": 0.016, "cells": 4}, "static_dielectric_constant": {"mean": 27.919, "standard_error": 1.81, "cells": 4}, "tauc_gap_ev": {"mean": 4.968, "standard_error": 0.09, "cells": 4}, "mean_coordination": {"mean": 6.597, "standard_error": 0.085, "cells": 6}, "mean_bond_length_angstrom": {"mean": 2.418, "standard_error": 0.008, "cells": 6}, "formation_energy_ev_per_atom": {"mean": -3.686, "standard_error": 0.005, "cells": 6}, "neighbours": {"La": {"O": {"number": 6.75, "median_distance_angstrom": 2.475}}, "O": {"La": {"number": 3.541, "median_distance_angstrom": 2.475}, "Zr": {"number": 0.623, "median_distance_angstrom": 2.097}}, "Zr": {"O": {"number": 5.846, "median_distance_angstrom": 2.097}}}, "spectrum": {"note": "Near and below the gap it includes the defect states that so fast a quench leaves.", "photon_energy_ev": [4.0, 4.5, 5.0, 5.5, 6.0, 6.5, 7.0, 7.5, 8.0], "epsilon_2": [0.0, 0.001, 0.045, 0.465, 1.551, 3.28, 5.09, 5.451, 4.924]}, "notes_on_the_results": {"remarks": ["HSE06's highest filled and lowest empty levels at Γ, which may be a defect's, lie 4.74, 4.59, 4.85, 4.96 eV apart in the cells. It puts the six levels on each side of the gap 1.08 eV further apart, on average, than r²SCAN does.", "Tauc's line is fitted to the cells' mean r²SCAN spectrum of independent electrons, raised by that much, where α is 30,000 to 200,000 cm⁻¹. α first reaches 10,000 cm⁻¹ at 5.15 eV and 100,000 cm⁻¹ at 5.80 eV.", "The cells' own indices are 2.107, 2.147, 2.105, 2.068, and those cells' mean density is 6.204 g/cm³."]}, "run_times": ["melt and quench on the learned potential PET-MAD-S 1.6, 6 runs (98 to 101 atoms): 3,706 to 4,490 s each on 4 vCPUs (AMD EPYC, Intel Xeon).", "r²SCAN+rVV10 relaxation in VASP, 6 runs (98 to 101 atoms): 582 to 2,821 s each on 16 vCPUs (AMD EPYC, Intel Xeon).", "r²SCAN response to a field in VASP, 4 runs (98 to 101 atoms): 2,038 to 3,662 s each on 16 vCPUs (AMD EPYC, Intel Xeon).", "r²SCAN+rVV10 force constants in VASP, 4 runs (98 to 101 atoms): 1,342 to 2,448 s each on 16 vCPUs (AMD EPYC, Intel Xeon).", "r²SCAN+rVV10 elastic constants in VASP, 6 runs (98 to 101 atoms): 2,198 to 3,531 s each on 16 vCPUs (AMD EPYC, Intel Xeon).", "HSE06 levels in VASP, 4 runs (98 to 101 atoms): 422 to 554 s each on 16 vCPUs (AMD EPYC, Intel Xeon).", "r²SCAN optical spectrum in VASP, 4 runs (98 to 101 atoms): 998 to 2,032 s each on 16 vCPUs (AMD EPYC, Intel Xeon)."]}